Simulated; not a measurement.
{"formula": "Ba2SnOF6", "space_group": "Cc", "property": "lattice thermal conductivity", "of": {"temperature_K": 300}, "method": {"name": "the phonons' Boltzmann equation with three-phonon, four-phonon and isotope scattering, and wave-like tunnelling between branches, on forces from r²SCAN", "program": "The DFT code, phono3py 4.13 and FourPhonon 1.3, with our own scripts for the force constants", "known_error": "In our test of r²SCAN near 300 K on 7 crystals with such strongly damped phonons, it was typically a factor of 1.4 from the measured value, and mostly too low."}, "notes": ["The crystal is taken as perfectly ordered, and any mixing of its elements on one kind of site, as in a solid solution, would usually lower the conductivity, and greatly if their masses differ widely.", "The conductivity is a mean over directions, for the perfect lattice as it is at 0 K, whether or not that survives to this temperature.", "The force constants were fitted to the forces in 142 randomly displaced supercells, with Born charges found by perturbation theory with r²SCAN.", "The strongest bonds set the cubic forces' share, which says little of a loosely held atom.", "The carriers' medians are weighted by the heat that each mode carries, and that of the free path needn't be the product of the other two. These medians follow whichever modes still carry the heat, so more scattering can raise them.", "Branches are counted from the lowest at each wavevector.", "The phonons' mesh has 350 wavevectors, and a listed mode's share of the heat is that of all its equivalent wavevectors together. The modes nearest Γ also stand for the longer waves that the mesh misses, so their shares, and those of the lowest frequencies, depend on the mesh.", "Tunnelling between branches is in the conductivity, and is left out of the shares of the heat and of the medians.", "An element's sites are numbered in the order in which the structure lists them.", "Wavevectors q are in the reciprocal axes of the conventional cell.", "The values leave out spin–orbit coupling.", "The remaining notes are on the crystal's structure and ground state.", "The gap of a halide in r²SCAN is typically 25 to 35% too narrow, by our tests."], "caution": "Some of these results are doubtful; see the notes after them.", "values": {"conductivity_W_per_m_K": 1.2, "conductivity_by_axis_W_per_m_K": {"a": 1.2, "b": 1.1, "c": 1.6}, "principal_conductivities_W_per_m_K": [1.0, 1.1, 1.6], "isotopically_pure_conductivity_W_per_m_K": 1.2, "conductivity_in_100_nm_grains_W_per_m_K": 1.1, "conductivity_by_axis_within_one_100_nm_grain_W_per_m_K": {"a": 1.1, "b": 0.95, "c": 1.5}, "frequency_below_which_heat_is_carried_in_100_nm_grains_cm-1": {"50%": 45, "90%": 286}, "percent_of_heat_by_the_lowest_three_branches_in_100_nm_grains": 70, "lattice_thermal_diffusivity_mm2_per_s": 0.55, "isochoric_heat_capacity_MJ_per_m3_K": 2.26, "heat_carriers": {"median_free_path_nm": 12, "median_speed_km_per_s": 2.2, "median_lifetime_ps": 4.8, "percent_of_heat_capacity_that_carries_half_the_heat": 0.67}, "frequency_below_which_heat_is_carried_cm-1": {"50%": 41, "90%": 263}, "percent_of_heat_by_frequency_cm-1": {"0 to 50": 66, "50 to 100": 17, "100 to 150": 4, "150 to 200": 2, "200 to 250": 2, "250 to 300": 3, "300 to 350": 1, "350 to 400": 0, "400 to 450": 1, "450 to 500": 3, "over 500": 2}, "percent_of_heat_by_branch": {"1": 24, "2": 30, "3": 20, "4": 4, "5": 1, "6": 1, "7 to 60": 21}, "modes_that_carry_the_most_heat": [{"branch": 3, "at": "q = (1/5, 0, −1/7)", "equivalent_wavevectors": 2, "frequency_cm-1": 34, "speed_km_per_s": 4.6, "lifetime_ps": 12, "percent_of_heat": 3.8}, {"branch": 3, "at": "q = (0, 1/5, 0)", "equivalent_wavevectors": 2, "frequency_cm-1": 28, "speed_km_per_s": 3.9, "lifetime_ps": 12, "percent_of_heat": 3.0}, {"branch": 3, "at": "q = (0, 0, 1/7)", "equivalent_wavevectors": 2, "frequency_cm-1": 38, "speed_km_per_s": 4.5, "lifetime_ps": 8.0, "percent_of_heat": 2.6}, {"branch": 2, "at": "q = (1/5, 1/5, −1/7)", "equivalent_wavevectors": 4, "frequency_cm-1": 25, "speed_km_per_s": 2.4, "lifetime_ps": 15, "percent_of_heat": 2.5}, {"branch": 3, "at": "q = (1/5, 1/5, −1/7)", "equivalent_wavevectors": 4, "frequency_cm-1": 42, "speed_km_per_s": 4.0, "lifetime_ps": 5.3, "percent_of_heat": 2.4}, {"branch": 2, "at": "q = (0, 1/5, 1/7)", "equivalent_wavevectors": 4, "frequency_cm-1": 27, "speed_km_per_s": 2.4, "lifetime_ps": 14, "percent_of_heat": 2.2}, {"branch": 3, "at": "q = (1/5, 1/5, 0)", "equivalent_wavevectors": 4, "frequency_cm-1": 42, "speed_km_per_s": 3.9, "lifetime_ps": 5.0, "percent_of_heat": 2.1}, {"branch": 2, "at": "q = (0, 1/5, 0)", "equivalent_wavevectors": 2, "frequency_cm-1": 18, "speed_km_per_s": 2.5, "lifetime_ps": 19, "percent_of_heat": 1.9}], "heat_capacity_weighted_anharmonic_linewidth_percent_of_frequency": 5.4, "cubic_forces_at_classical_thermal_displacements_percent_of_harmonic": 20, "four_phonon_percent_of_heat_carrying_phonons_scattering": 15, "tunnelling_percent_of_conductivity": 33}, "structure": {"cell": {"a": 11.584, "b": 9.526, "c": 7.206, "beta": 126.39}, "sites": [["Ba", "4a", 0, 0.1172, 0], ["Ba", "4a", 0.2077, 0.3252, 0.6569], ["Sn", "4a", 0.3835, 0.0018, 0.5587], ["O", "4a", 0.3818, 0.0805, 0.8071], ["F", "4a", 0.0113, 0.1416, 0.379], ["F", "4a", 0.0715, 0.4003, 0.1879], ["F", "4a", 0.1883, 0.0905, 0.8976], ["F", "4a", 0.2838, 0.1834, 0.3826], ["F", "4a", 0.3218, 0.4603, 0.0492], ["F", "4a", 0.4918, 0.1723, 0.2355]], "relaxed_in": "r²SCAN", "starting_structure": "a guess, made by putting other elements into another crystal's structure, and relaxing or resizing it with learned potentials"}, "ground_state": {"method": "r²SCAN", "program": "dft", "energy_above_hull_meV_per_atom": 4, "magnetic_order": "none"}, "notes_on_the_results": {"notes": ["The direction of the lowest principal value lies along the normal to b and c.", "The conductivity would be 13% higher without four-phonon scattering, and unchanged in the relaxation-time approximation.", "Our own correction for the longest sound waves, which phono3py's mesh samples poorly, gives 11% of the conductivity.", "The grains' walls are taken to scatter every phonon. The conductivity in grains includes 0.41 W/(m K) of tunnelling, which was calculated again with the walls' scattering added to the modes' widths. The values by axis within one grain include tunnelling.", "Tunnelling isn't calculated again for the mean values without four-phonon scattering and with one isotope of each element, but is held at 0.41 W/(m K).", "By the fitted force constants, the lowest optical mode at Γ is 58 cm⁻¹, with 66% of its kinetic energy on Ba (50% on Ba2 and 16% on Ba1) and 23% on F; and the lowest mode of the waves that double the cell, at q = (1/2, 1/2, 0), is 33 cm⁻¹, with 46% of its kinetic energy on Ba (24% on Ba2 and 21% on Ba1), 31% on Sn and 19% on F. Under 40 cm⁻¹ the fit can be off by tens of cm⁻¹, and can hide a weak instability. A mode can be low because its atoms are heavy, so these shares needn't show which atom is held most loosely.", "At 300 K its phonons are strongly damped. Heat then also shifts their frequencies, which is left out, and can change the value by a third or more.", "A separate calculation of its harmonic spectrum, by frozen waves, found no imaginary mode at its own wavevectors."]}, "run_times": {"this_property": ["Drawing of randomly displaced supercells: 3 s on 4 vCPUs (AMD EPYC).", "r²SCAN single point, 82 runs: from 6 s (100 atoms, 2 k-points) to 30 s (100 atoms, 4 k-points) on 16 vCPUs, summing to 18 min.", "r²SCAN single point, 64 runs: from 11 s (60 atoms, 2 k-points) to 43 s (80 atoms, 2 k-points) on 4 vCPUs, summing to 25 min.", "r²SCAN DFPT permittivity and Born charges with their ground state (20 atoms, 32 k-points, further k-points of its own for the field's response): 22 s on 16 vCPUs (AMD EPYC).", "phono3py and FourPhonon, phonon Boltzmann transport with three-phonon scattering and randomly sampled four-phonon processes, after a fit of force constants to given forces (20 atoms, 350 three-phonon q-points): 14 min on 16 vCPUs (Intel Xeon).", "Together these used 10 vCPU-hours."]}}